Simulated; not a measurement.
{"formula": "K2Cd(SeO3)2", "space_group": "R-3m", "property": "point defect", "of": {"defect": "O vacancy"}, "method": {"name": "DD-RSH-CAM supercell at one k-point, with the atoms held where r²SCAN left them after a search in PBEsol, and corrected for its size", "program": "VASP 6.6.1, with our DFT code for the band gap and the permittivities, and pydefect 0.10.1 for the correction", "known_error": "Seven anion vacancies' levels were 0.2 eV from measured ones on average."}, "notes": ["Charges from +2 to −2 were calculated, in a supercell of 66 atoms whose images lie 10.7 Å apart. There, at one mean-value k-point, away from Γ, VASP relaxed ten defect structures with PBEsol, and then, with r²SCAN, the best at each charge that the defect held. A relaxation stops, often at its first step in the second functional, once it is predicted to gain under 4 meV more in the first or 8 meV in the second, and that gain is counted. One that runs out of steps may have up to 50 meV left. The size correction (after Kumagai and Oba) uses a static permittivity of 5.0 to 10.4 by axis.", "Only the nearest neighbours are listed, so longer bonds may be left out.", "The remaining notes are on the crystal's structure and ground state.", "The gap in r²SCAN is typically 20 to 30% too narrow, by our tests."], "caution": "Some of these results are doubtful; see the notes after them.", "values": {"host_band_gap_eV": 7.55, "stable_charges": null, "transition_levels": [{"charges": "+2/+1", "above_valence_band_eV": 0.63, "below_conduction_band_eV": 6.92}, {"charges": "+1/0", "above_valence_band_eV": 3.54, "below_conduction_band_eV": 4.02}, {"charges": "0/-2", "above_valence_band_eV": null, "below_conduction_band_eV": null}]}, "structure": {"cell": {"a": 5.699, "c": 18.914}, "sites": [["K", "6c", 0, 0, 0.196], ["Cd", "3a", 0, 0, 0], ["Se", "6c", 0, 0, 0.3762], ["O", "18h", 0.1561, 0.8439, 0.5861]], "relaxed_in": "r²SCAN", "starting_structure": "a measured one from the Crystallography Open Database"}, "ground_state": {"method": "r²SCAN", "program": "our DFT code", "energy_above_hull_meV_per_atom": 0, "magnetic_order": "none"}, "notes_on_the_results": {"notes": ["VASP then ran DD-RSH-CAM on five of the defect's structures and on the perfect cell, with the atoms held. Those are the states that were stable in r²SCAN or might become so, and the hybrid hasn't tested any other charge. The valence-band top is the perfect cell's highest level, moved by r²SCAN's step from its k-point to the true top, and the gap of 7.6 eV is DD-RSH-CAM's by our DFT code. DD-RSH-CAM's share of exact exchange falls from 100% at short range to 33% at long range, which is the inverse of the crystal's electronic permittivity, and is half way between at 0.3 Å.", "The study in r²SCAN has these doubts. At a charge of −2, but for the move of the conduction-band bottom to HSE06's, electrons are bound hardly more deeply than in the perfect crystal, if at all, and may lie on the host. So that charge isn't counted. Whether a charge more negative than 0 is stable isn't known, since that turns on an energy that this method can't give. The hybrid ran only on its structures, so a level beside a charge of −2 isn't settled here either.", "As the Fermi level rises through the gap, the defect's charge seems to go from +2 to +1, then 0, then −2. (+2/+1) lies 0.63 eV above the valence-band top and 6.92 eV below the conduction-band bottom. (+1/0) lies 3.54 eV above the valence-band top and 4.02 eV below the conduction-band bottom. (0/−2) isn't settled, and came out 6.01 eV above the valence-band top and 1.54 eV below the conduction-band bottom. It takes more than one electron at once (negative U), and there the charge −1 lies 0.30 eV higher.", "Counting from the valence-band top, the study from r²SCAN's energies, in HSE06's gap of 5.5 eV, has (+2/+1) at 0.17 eV; (+1/0) at 2.24 eV; (0/−2) at 4.41 eV. That puts (+2/+1) 5.30 eV, (+1/0) 3.23 eV and (0/−2) 1.06 eV below HSE06's conduction-band bottom. Not all of that study's levels are settled.", "At a charge of +2, its nearest Se (at first 1.70 Å away) moves about 0.05 Å inwards. At a charge of +1, with one unpaired electron and 97% of the atoms' spin on one Se and two O, its nearest Se (at first 1.70 Å away) moves about 0.2 Å inwards. At a charge of 0, its nearest Se (at first 1.70 Å away) moves about 0.1 Å inwards. At a charge of −2, one O atom nearby moves 1.1 Å, and then has 2 Se at 2.10 to 2.69 Å, 1 Cd at 2.11 Å and 2 K at 2.55 to 2.80 Å, while one other O atom moves 1.0 Å.", "At a charge of +2, DD-RSH-CAM leaves a force of 2.9 eV/Å, net of any in the perfect cell, on an atom, so that state might gain up to some tenths of an eV by relaxing.", "In the study in r²SCAN, the last hole at a charge of +2 is bound hardly more deeply, if at all, than one that traps itself in the perfect crystal, which gains 0.87 eV with its self-interaction avoided. So it may belong or pass to the host, and that charge may not be stable. In our tests on nine oxides of Zn, Cd or main-group metals, DD-RSH-CAM's gap was always wider than the measured one, by 0.7 eV on average. So this gap may be too wide, and levels may lie nearer one edge or both than is given."]}, "run_times": {"this_property": ["Our DFT code, r²SCAN DFPT permittivity and Born charges with their ground state (11 atoms, 4×4×4 k-mesh, further k-points of its own for the field's response): 10 s on 16 vCPUs (Intel Xeon).", "Our DFT code, RPA@r²SCAN dielectric matrix at one q-point with its ground state (11 atoms, 4 k-points, 740 empty bands, 150 eV screening cutoff): 10 s on 16 vCPUs (Intel Xeon).", "Our DFT code, DD-RSH-CAM single point (11 atoms, 36 k-points): 19 s on 16 vCPUs (Intel Xeon).", "Our DFT code, DD-RSH-CAM's screened stand-in single point with band energies (11 atoms, 36 k-points, bands at 3 k-points): 37 s on 16 vCPUs (Intel Xeon).", "Our DFT code, r²SCAN single point (11 atoms, 4×4×4 k-mesh): 6 s on 4 vCPUs (Intel Xeon).", "Our DFT code, HSE06 single point with band energies (11 atoms, 36 k-points, bands at 3 k-points): 32 s on 16 vCPUs (Intel Xeon).", "Our DFT code, r²SCAN single point with band energies (11 atoms, 100 k-points, bands at 4 k-points): 9 s on 4 vCPUs (Intel Xeon).", "Our DFT code, r²SCAN DFPT Γ-point phonons, permittivity and Born charges with their ground state (11 atoms, 4×4×4 k-mesh, further k-points of its own for the field's response): 27 s on 16 vCPUs (Intel Xeon).", "pydefect, finite-size charge corrections, 16 runs: 2 to 3 s each on 4 vCPUs, summing to 37 s.", "Its runs, timed or not, include those on the perfect crystal, and the semilocal search for the defect's structures."]}}